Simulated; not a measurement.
{"formula": "La2Cu2O5", "space_group": "Pbam", "property": "refractive index and optical absorption", "method": {"name": "r²SCAN by independent particles, moved to HSE06's gap, without excitons, local fields, phonons or spin–orbit coupling", "program": "dft", "known_error": "We have no test on magnets, and in our tests on 54 other crystals with direct gaps over 1.2 eV, it missed the refractive index measured below the gap by 3% on average."}, "notes": ["The onsets share the error of HSE06's gap. In our tests on nine magnetic oxides of copper, HSE06's gap was always wider than the measured one, by 1.4 eV on average.", "The remaining notes are on the crystal's structure and ground state.", "r²SCAN can choose the wrong magnetic order, or give one to a crystal that really has none."], "caution": "Some of these results are doubtful; see the notes after them.", "structure": {"cell": {"a": 5.472, "b": 10.504, "c": 3.883}, "sites": [["La", "4g", 0.193, 0.1382, 0], ["Cu", "4h", 0.2056, 0.3945, 0.5], ["O", "2b", 0, 0, 0.5], ["O", "4g", 0.2135, 0.3964, 0], ["O", "4h", 0.0768, 0.7113, 0.5]], "relaxed_in": "r²SCAN", "starting_structure": "a measured one from the Crystallography Open Database"}, "values": {"refractive_index_at_long_wavelengths": 2.44, "electronic_permittivity": 5.93, "refractive_index_at_589_nm": 2.62, "refractive_index_at_589_nm_by_polarisation": {"along a": 2.47, "along b": 2.42, "along c": 2.94}, "birefringence_at_long_wavelengths": 0.374, "birefringence_at_589_nm": 0.525, "abbe_number": 8.6, "onset_of_direct_absorption_at_1_per_μm_eV": 3.27, "onset_above_band_gap_eV": 0.19, "onset_of_direct_absorption_at_10_per_μm_eV": 3.37, "direct_absorption_at_589_nm_per_μm": 0, "efficiency_of_an_ideal_solar_cell_0.5_μm_thick_by_direct_absorption_percent": 2.3}, "ground_state": {"method": "r²SCAN", "program": "dft", "energy_above_hull_meV_per_atom": 13, "magnetic_order": "antiferromagnetic"}, "notes_on_the_results": {"notes": ["Every transition is moved up by 2.18 eV, which makes the least direct gap 3.27 eV, as in HSE06. The band gap in HSE06 is 3.08 eV, and without phonons nothing is absorbed between the two.", "The transition across r²SCAN's least direct gap is weak: its Kane energy 2|p|²/m is 0.07 eV, as a mean over polarisations (0.22 along a, 0.00 along b and 0.00 along c). The first transition at that point whose mean Kane energy is 1 eV or more lies 2.74 eV higher. But absorption is strong just above that gap, so the transition across the least direct gap doesn't describe the edge.", "The polarisations' onsets lie close together: their spread, from where one reaches 1 per μm to where all do, is 0.05 eV.", "Up to 10 eV, the mean ε₂, smoothed, has a peak of 15 at 3.6 eV.", "Sunlight (AM1.5G) offers 1.5 mA/cm² above the band gap of 3.08 eV, of which a film 500 nm thick on a mirror, with no reflection at its front, absorbs 0.9. With only the radiative loss of a perfect absorber with that gap, a film's efficiency would be 2.3%. That is as uncertain as the absorption near the edge.", "The shift exceeds the gap that it corrects, so the strength of the absorption near the edge is uncertain. Where that absorption is strong, the index is uncertain too, even at long wavelengths. In a magnet one shift for all transitions is crude, and those within an ion's own shell, which colour many such crystals, are missing. r²SCAN misplaces the f levels of La, so the transitions from or to them are unreliable.", "The remaining notes are on the crystal's structure and ground state.", "Without a U, the gap in r²SCAN of a compound with moments on an open d shell can be several times too narrow."]}, "run_times": {"this_property": ["HSE06 single point with band energies (36 atoms, 16 k-points, bands at 6 k-points, spin-polarised): 6.0 min on 32 vCPUs (AMD EPYC).", "r²SCAN single point with independent-particle optics, 2 runs (36 atoms, 96 k-points, spin-polarised): 87 s (1 k-point for the optics, 141 empty bands) and 35 min (196 empty bands) on 16 vCPUs.", "Together these used 13 vCPU-hours."]}}